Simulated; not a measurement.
{"formula": "FeRuIrGe", "space_group": "F-43m", "property": "optical response and colour of a metal", "method": {"name": "r²SCAN", "program": "dft", "known_error": "In our tests on 21 metals, its reflectance near 633 nm missed the measured one by 4 percentage points in the median, but by 19 to 28 in copper, TiN and AuAl₂, and in an earlier test by 38 in VN."}, "notes": ["The spectrum is that of independent particles, without local fields or spin–orbit coupling. The free electrons' damping isn't calculated, but taken as 0.1 eV. The transitions between bands are smeared by 0.1 eV, and their lifetimes, which would smooth peaks and dips, are left out.", "A reflectance is a flat surface's at normal incidence, and the colour is that of its mirror reflection in daylight. They and ε are means over polarisations. The film is free-standing and has that mean ε, and the sunlight is AM1.5G. The sphere is far smaller than the wavelength, and a value for a range is a mean over photon energy.", "These are the figures of the magnetic order that is given, and can change much with that order. The plasma energy and colour can be far off if the moments are false.", "The lowest plasmon is taken as the first energy at which ε₁ rises through zero with an ε₂ under 2, or under 5 if that zero is sharp. The strongest peak of energy loss can lie far higher. Over 8 eV ε₁ often grazes zero, so the plasmon can be many eV wide, and another zero could have counted. Its energy hasn't been tested against measurement.", "The remaining notes are on the crystal's structure and ground state.", "r²SCAN puts the magnetic metals Cr, Fe and Co too low in energy beside many of their compounds, so one that has been made can seem unstable, most of all where that element is among its competing phases.", "The magnetic orders were compared without spin–orbit coupling, which is strong on Ru, and can change which is lowest.", "r²SCAN can give a metal moments that are too large, or that the real one lacks, and can choose the wrong order."], "structure": {"cell": {"a": 6.004}, "sites": [["Fe", "4a", 0, 0, 0], ["Ru", "4c", 0.25, 0.25, 0.25], ["Ir", "4d", 0.75, 0.75, 0.75], ["Ge", "4b", 0.5, 0.5, 0.5]], "relaxed_in": "r²SCAN", "starting_structure": "a calculated one from the Alexandria database"}, "values": {"unscreened_plasma_energy_of_free_electrons_eV": 4.1, "lowest_plasmon_eV": 21.08, "interband_onset_eV": null, "reflectance_percent": {"450 nm": 56, "550 nm": 54, "633 nm": 54, "650 nm": 54}, "permittivity_at_633_nm": {"ε1": 16, "ε2": 27}, "interband_ε2": {"0.5 eV": 8.2, "0.75 eV": 12, "1 eV": 16, "1.25 eV": 17, "1.5 eV": 18, "2 eV": 27, "3 eV": 21, "5 eV": 10}, "colour_CIELAB": {"L*": 78, "a*": 2, "b*": -2, "C*": 2}, "sunlight_absorbed_by_an_opaque_piece_percent": 48, "daylight_through_a_10_nm_film_percent": 16, "absorption_of_a_small_sphere_in_water_um2_per_um3": {"400 to 700 nm": 8.8, "700 to 1350 nm": 3.5}, "mean_interband_ε2_from_800_to_2500_nm": 15}, "ground_state": {"method": "r²SCAN", "program": "dft", "energy_above_hull_meV_per_atom": 44, "magnetic_order": "ferromagnetic"}, "notes_on_the_results": {"notes": ["The mean ε₁ first rises through zero at 0.70 eV, but with an ε₂ of 16 that is too damped to count as a plasmon. The lowest zero that is sharp, or has little loss, is the plasmon at 21.08 eV.", "Up to 8 eV, the mean ε₂ of the transitions between bands has local peaks of 28 at 2.1 eV and 30 at 2.6 eV. It is already over 1 at 0.3 eV, the lowest energy that is looked at, so no onset is given. A clear window, in which it stays under 1 just above the plasmon, is looked for only where the plasmon lies under 5 eV.", "Between 0.5 and 5 eV, a small sphere of it in water absorbs with its most prominent peak at 0.69 eV, where its cross-section for each volume is 4.5 μm² per μm³ and ε is −1.4 + 16i. By 5 eV that cross-section has risen further, to 48. The sphere's plasmon needs ε₁ near −3.5 and a small ε₂."]}, "run_times": {"this_property": ["r²SCAN single point with independent-particle optics (4 atoms, 16×16×16 k-mesh, 68 bands, k·p interpolation between the k-points, spin-polarised): 2.1 min on 4 vCPUs (Intel Xeon)."]}}